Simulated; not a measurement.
{"formula": "Ba7Nb4MoO20", "space_group": "P3m1", "property": "Bader charges", "method": {"name": "r²SCAN, with Bader's analysis of the density", "program": "our DFT code", "known_error": "In our tests on over 100 crystals, our DFT code's and VASP's mean charges of an element differed by 0.01 e in the median, and by about 0.3 e at most, in perchlorates, where our DFT code's match a calculation with all the electrons."}, "notes": ["Sites are numbered by element in the order of the structure's list, and are given only where an element's atoms differ by 0.05 e or more.", "A Bader charge is not an oxidation state: in a salt it's usually smaller, and in an alloy it also counts how the atoms share the space.", "Our own script averages the atoms' charges, and gives any maximum of the density on a bond between two like atoms of a non-metal or metalloid to those atoms.", "The remaining notes are on the crystal's structure and ground state.", "The gap in r²SCAN is typically 20 to 30% too narrow, by our tests."], "structure": {"cell": {"a": 5.88, "c": 16.598}, "sites": [["Ba", "1a", 0, 0, 0], ["Ba", "1a", 0, 0, 0.2677], ["Ba", "1a", 0, 0, 0.5631], ["Ba", "1b", "1/3", "2/3", 0.4521], ["Ba", "1b", "1/3", "2/3", 0.7016], ["Ba", "1c", "2/3", "1/3", 0.0977], ["Ba", "1c", "2/3", "1/3", 0.8483], ["Nb", "1a", 0, 0, 0.7767], ["Nb", "1b", "1/3", "2/3", 0.179], ["Nb", "1b", "1/3", "2/3", 0.9257], ["Nb", "1c", "2/3", "1/3", 0.6245], ["Mo", "1c", "2/3", "1/3", 0.3702], ["O", "1b", "1/3", "2/3", 0.2908], ["O", "1c", "2/3", "1/3", 0.2637], ["O", "3d", 0.1625, 0.8375, 0.1428], ["O", "3d", 0.1632, 0.8368, 0.8422], ["O", "3d", 0.4946, 0.5054, 0.9784], ["O", "3d", 0.5061, 0.4939, 0.5695], ["O", "3d", 0.831, 0.169, 0.4046], ["O", "3d", 0.8375, 0.1625, 0.7053]], "relaxed_in": "r²SCAN", "starting_structure": "a calculated one from the Materials Project"}, "values": {"mean_charges_e": {"Ba": 1.62, "Nb": 2.75, "Mo": 2.66, "O": -1.25}, "charges_of_unlike_sites_e": {"Nb1": 2.83, "Nb2": 2.61, "Nb3": 2.78, "Nb4": 2.78, "O1": -1.28, "O2": -1.11, "O3": -1.25, "O4": -1.33, "O5": -1.25, "O6": -1.26, "O7": -1.09, "O8": -1.35}, "mean_basin_volumes_Å3": {"Ba": 22.7, "Nb": 9.7, "Mo": 10.7, "O": 14.4}}, "ground_state": {"method": "r²SCAN", "program": "our DFT code", "energy_above_hull_meV_per_atom": 7, "magnetic_order": "none"}, "run_times": {"this_property": ["Our DFT code, r²SCAN single point with Bader charges (32 atoms, 144 k-points): 30 s on 16 vCPUs (AMD EPYC)."]}}